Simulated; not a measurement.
{"formula": "Ni5SnB", "space_group": "P4/mmm", "property": "magnetic ground state among collinear orders", "method": {"name": "r²SCAN", "program": "dft", "known_error": "On metals of V to Ni other than oxides and halides in our tests, it told rightly whether a magnet has a net moment or is an antiferromagnet in 82 of 96, made strong magnets' net moments 14% too large on average, and gave moments to 13 of 22 that have no magnetic order. Its competing phases and elements may have used any of our builds. Put on one zero, their energies agreed within 0.13 meV per atom in nine of ten, but about one magnetic run in fifty ended in another state."}, "notes": ["The moments are spins alone, and a site's is that within a sphere whose radius is about 0.4 of its atom's shortest bond.", "A label such as Ni2 counts that element's sites, in the structure's order.", "The values leave out spin–orbit coupling."], "caution": "Some of these results are doubtful; see the notes after them.", "values": {"magnetic_order": "ferromagnetic", "kind_of_order_is_decided_in_this_method": false, "net_moment_μB_per_formula_unit": 0.35, "magnetisation_T": 0.053, "site_moments_μB": {"Ni2": 0.1}, "spin_polarisation_at_fermi_level_percent": -31, "list_of_orders": [{"order": "parallel spins", "energy_meV_per_magnetic_atom": 0}, {"order": "no moments", "energy_meV_per_magnetic_atom": 0.3}]}, "structure": {"cell": {"a": 3.543, "c": 6.225}, "sites": [["Ni", "1a", 0, 0, 0], ["Ni", "4i", 0, 0.5, 0.3121], ["Sn", "1c", 0.5, 0.5, 0], ["B", "1b", 0, 0, 0.5]], "relaxed_in": "r²SCAN", "starting_structure": "a calculated one from the Alexandria database"}, "ground_state": {"method": "r²SCAN", "program": "dft", "energy_above_hull_meV_per_atom": 97}, "notes_on_the_results": {"notes": ["By their coarse meshes of k-points, the list's energies can be several meV off.", "The polarisation is averaged over about 0.1 eV, and is negative since it favours the minority spin.", "The magnetic order is undecided, since the lowest states are too close to rank with confidence. One of them has no moments, and the values are for another. DFT often gives a metal weak moments that the real one lacks, so this one's may not be real.", "This is the lowest state found from seven collinear starts. The list's distances and energies, per magnetic atom, are from rougher runs with fewer k-points, on the structure relaxed from parallel spins. With the full k-points, and relaxed only where that promised a gain, the best other state lies 0.5 meV per magnetic atom higher. The atoms that count as magnetic here are 4/5 of the Ni.", "Its states at the Fermi level have no value with spin–orbit coupling, since the ground state and the further runs with it and without it don't all have the same net moment, which may or may not be the coupling's doing."]}}